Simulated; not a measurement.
{"formula": "Rb2TlInCl6", "space_group": "P2_1/c", "property": "Bader charges", "method": {"name": "r²SCAN+rVV10, with Bader's analysis of the density", "program": "our DFT code", "known_error": "In our tests on over 100 crystals, our DFT code's and VASP's mean charges of an element differed by 0.01 e in the median, and by about 0.3 e at most, in perchlorates, where our DFT code's match a calculation with all the electrons."}, "notes": ["A Bader charge is not an oxidation state: in a salt it's usually smaller, and in an alloy it also counts how the atoms share the space.", "Our own script averages the atoms' charges, and gives any maximum of the density on a bond between two like atoms of a non-metal or metalloid to those atoms.", "The values leave out spin–orbit coupling.", "The remaining notes are on the crystal's structure and ground state.", "Without spin–orbit coupling, the gap in r²SCAN+rVV10 of a halide of Tl or Pb is typically about 10% too narrow."], "structure": {"cell": {"a": 7.264, "b": 7.962, "c": 13.045, "beta": 124.77}, "sites": [["Rb", "4e", 0.286, 0.0821, 0.7533], ["Tl", "2a", 0, 0, 0], ["In", "2d", 0.5, 0, 0.5], ["Cl", "4e", 0.1746, 0.0279, 0.275], ["Cl", "4e", 0.2543, 0.6637, 0.0447], ["Cl", "4e", 0.3927, 0.2245, 0.0516]], "relaxed_in": "r²SCAN+rVV10", "starting_structure": "a calculated one from the Alexandria database"}, "values": {"mean_charges_e": {"Rb": 0.88, "Tl": 0.75, "In": 1.74, "Cl": -0.71}, "mean_basin_volumes_Å3": {"Rb": 28.5, "Tl": 30.7, "In": 13.6, "Cl": 34.0}}, "ground_state": {"method": "r²SCAN+rVV10", "program": "our DFT code", "energy_above_hull_meV_per_atom": 23, "magnetic_order": "none"}, "run_times": {"this_property": ["Our DFT code, r²SCAN+rVV10 single point with Bader charges (20 atoms, 72 k-points): 14 s on 16 vCPUs (AMD EPYC)."]}}